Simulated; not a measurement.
{"formula": "Sr5Rh2Zn5", "space_group": "C2/m", "property": "orbital make-up of the electronic states", "method": {"name": "r²SCAN, with Löwdin's projections of the states", "program": "our DFT code", "known_error": "In our tests on 61 crystals, our DFT code and VASP agreed within 0.05 eV on a centre and 1 point on a share nine times in ten, but another choice of orbitals often changes a share by 10 to 60% of itself, and typically moves a centre by 0.1 eV, or by 0.3 for an early metal's d and 0.7 for a metal's p."}, "notes": ["Our DFT code projects the states on free atoms' orbitals, made orthogonal by Löwdin's method, and our own script averages over energy, so counts and shares are approximate.", "A shell's centre is the mean energy of the middle 80% of its filled states, over all its element's atoms, and its marks are the means around their 10% and 90% points. Its count includes its share of the bonds, so a formally empty shell has one too.", "In our tests against measurement (in arXiv:1505.05245 and arXiv:2007.11150), r²SCAN put the d states of Zn and Cd 1.6 to 3.2 eV too high.", "Energies are from the Fermi level, and states are counted down to −12 eV, or −17 for Zn 3d. A shell may have gaps between its marks, so its centre is a mean and needn't be a level. Weight in a distant band can pull a mark far out, and the centre too.", "Densities of states are of both spins, and are converged to about 5%, except beside narrow peaks and in dips. Those at the Fermi level are averaged over about 0.1 eV, so beside a steep edge they take in its tail.", "The empty d shell of Sr is projected on for the shares, and not for the counts.", "The d shell of Sr is wide enough to take in part of the neighbours' states, so its weight at the Fermi level can be too high."], "caution": "Some of these results are doubtful; see the notes after them.", "values": {"filled_shells": {"Rh 4d": {"electrons_per_atom": 9.0, "centre_eV": -1.89, "lower_mark_eV": -2.9, "upper_mark_eV": -1.2}, "Zn 3d": {"electrons_per_atom": 10.0, "centre_eV": -7.29, "lower_mark_eV": -7.4, "upper_mark_eV": -7.1}}, "states_at_the_fermi_level_per_eV_per_atom": 0.51, "mean_states_per_eV_per_atom_in_ranges_from_the_fermi_level": {"−1.5 to 0 eV": 0.5, "−0.3 to 0 eV": 0.51, "0 to 0.3 eV": 0.55, "0 to 1.5 eV": 0.7}, "shares_at_the_fermi_level_percent": {"Sr 4d": 47, "Rh 4d": 12, "Zn 3d": 1, "the rest": 40}, "states_at_the_fermi_level_per_eV_per_atom_of_its_element": {"Sr 4d": 0.58, "Rh 4d": 0.38, "Zn 3d": 0.007}}, "structure": {"cell": {"a": 16.401, "b": 4.258, "c": 12.076, "beta": 129.5}, "sites": [["Sr", "2a", 0, 0, 0], ["Sr", "4i", 0.3035, 0, 0.4212], ["Sr", "4i", 0.3835, 0, 0.1839], ["Rh", "4i", 0.3885, 0, 0.7413], ["Zn", "2c", 0, 0, 0.5], ["Zn", "4i", 0.0691, 0, 0.3201], ["Zn", "4i", 0.2948, 0, 0.8403]], "relaxed_in": "r²SCAN", "starting_structure": "a calculated one from the Alexandria database"}, "ground_state": {"method": "r²SCAN", "program": "our DFT code", "energy_above_hull_meV_per_atom": 48, "magnetic_order": "none"}, "notes_on_the_results": {"notes": ["Within 1.5 eV of the Fermi level the density of states, per eV and atom and averaged over about 0.1 eV, is highest (1.35) at the lower end of that range. Within 1.5 eV of the Fermi level it is lowest (0.35) at −0.85 eV.", "The rest of the states lies in shells that aren't named, such as most elements' outer s, or in no orbital, as between the atoms. At the Fermi level it is so large that the named shells are a poor description. Most metals' empty p shells aren't projected on, so their neighbours' counts and shares take in part of that weight."]}, "run_times": {"this_property": ["Our DFT code, r²SCAN single point with density of states, 2 runs (12 atoms, 9×9×9 k-mesh, 16×16×16 k-mesh for the density of states): 4.5 to 4.7 min each on 16 vCPUs (AMD EPYC).", "Of these, the runs added for the analysis of the shells (methods run: r²SCAN) used 75 vCPU-minutes.", "Of these, the runs added for the analysis of the Fermi level (methods run: r²SCAN) used 72 vCPU-minutes.", "A calculation may also rest on runs that weren't added for it."]}}